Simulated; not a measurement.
{"formula": "RbPuGeSe3", "space_group": "P2_1/m", "property": "band gap", "method": {"name": "HSE06, without phonons or spin–orbit coupling", "program": "dft", "known_error": "We have no test on such magnets, and in our tests on four magnetic dioxides of actinides HSE06 missed the measured gap by 0.3 eV on average."}, "notes": ["The least direct gap is taken within one spin.", "HSE06 with spin–orbit coupling isn't set up here for magnets.", "Spin–orbit coupling, which is left out, splits a partly filled f shell, and may change this gap markedly.", "The remaining notes are on the crystal's structure and ground state.", "A partly filled 5f shell has several states in r²SCAN, and a calculation can end in one that is up to 0.1 eV per atom above the lowest, with another gap and another ranking of the magnetic orders.", "r²SCAN puts the filled 5f levels of plutonium too high and the empty ones too low, so the real gap may be much wider than r²SCAN's.", "The ground state's two gaps alone don't show whether spin–orbit coupling has inverted the bands.", "r²SCAN+rVV10 can choose the wrong magnetic order, or give one to a crystal that really has none."], "caution": "The crystal's structure or ground state is in some doubt; see the notes after the results.", "structure": {"cell": {"a": 8.746, "b": 4.067, "c": 11.242, "beta": 108.07}, "sites": [["Rb", "2e", 0.2428, 0.25, 0.287], ["Pu", "2e", 0.6445, 0.25, 0.1582], ["Ge", "2e", 0.1247, 0.25, 0.5574], ["Se", "2e", 0.1004, 0.25, 0.768], ["Se", "2e", 0.6014, 0.25, 0.8923], ["Se", "2e", 0.6759, 0.25, 0.4276]], "relaxed_in": "r²SCAN+rVV10", "starting_structure": "a calculated one from the Alexandria database"}, "values": {"band_gap_eV": 1.24, "gap_type": "between opposite spins", "valence_top_at": "Γ", "conduction_bottom_at": "Γ", "least_direct_gap_eV": 1.29, "least_direct_gap_at": "Γ", "band_gap_with_spin_orbit_eV": null}, "ground_state": {"method": "r²SCAN+rVV10", "program": "dft", "energy_above_hull_meV_per_atom": 47, "band_gap_eV": 0.57, "band_gap_with_spin_orbit_eV": 0.38, "magnetic_order": "ferromagnetic", "kind_of_order_is_decided_in_this_method": false}, "notes_on_the_results": {"notes": ["The valence top is in the majority spin, and the conduction bottom in the other.", "The remaining notes are on the crystal's structure and ground state.", "The ground state's moments on plutonium are the spins alone, without the orbital moments that spin–orbit coupling brings. The real moments on plutonium, and their order, may be quite different, or they may vanish.", "The magnetic order is undecided, since the lowest states are too close to rank with confidence.", "The gap depends on the order: in r²SCAN+rVV10 and on the same k-points, another state, with opposed spins and no net moment, has a gap that is 0.07 eV wider."]}, "run_times": {"this_property": ["HSE06 single point with band energies, 2 runs (12 atoms, 24 k-points, bands at 6 k-points, spin-polarised): 20 to 28 min each on 16 vCPUs (Intel Xeon).", "PBEsol+U single point, 2 runs (12 atoms, 8 k-points, spin-polarised): 34 s to 5.1 min each on 4 vCPUs (Intel Xeon).", "PBEsol+U search for the lowest filling of the orbitals (12 atoms, 8 k-points, spin-polarised, light settings): 5.5 min on 4 vCPUs (Intel Xeon).", "Together these used 14 vCPU-hours."]}}